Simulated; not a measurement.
{"formula": "LiCd3PS6", "space_group": "Cc", "property": "orbital make-up of the electronic states", "method": {"name": "r²SCAN, with Löwdin's projections of the states", "program": "our DFT code", "known_error": "In our tests on 61 crystals, our DFT code and VASP agreed within 0.05 eV on a centre and 1 point on a share nine times in ten, but another choice of orbitals often changes a share by 10 to 60% of itself, and typically moves a centre by 0.1 eV, or by 0.3 for an early metal's d and 0.7 for a metal's p."}, "notes": ["Our DFT code projects the states on free atoms' orbitals, made orthogonal by Löwdin's method, and our own script averages over energy, so counts and shares are approximate.", "A shell's centre is the mean energy of the middle 80% of its filled states, over all its element's atoms, and its marks are the means around their 10% and 90% points. Its count includes its share of the bonds, so a formally empty shell has one too.", "In our tests against measurement (in arXiv:1505.05245 and arXiv:2007.11150), r²SCAN put the d states of Zn and Cd 1.6 to 3.2 eV too high.", "Energies are from the valence-band top, and states are counted down to −17 eV. A shell may have gaps between its marks, so its centre is a mean and needn't be a level. Weight in a distant band can pull a mark far out, and the centre too.", "The shares of the highest filled and the lowest empty state are means over any states that are degenerate with them. Those within 0.3 eV can differ, since a flatter band nearby can outweigh that state.", "The remaining notes are on the crystal's structure and ground state.", "The gap in r²SCAN is typically 20 to 30% too narrow, by our tests."], "caution": "Some of these results are doubtful; see the notes after them.", "values": {"filled_shells": {"Cd 4d": {"electrons_per_atom": 10.0, "centre_eV": -7.38, "lower_mark_eV": -7.7, "upper_mark_eV": -6.9}, "P 3p": {"electrons_per_atom": 2.8, "centre_eV": null, "lower_mark_eV": null, "upper_mark_eV": -4.1}, "S 3p": {"electrons_per_atom": 4.9, "centre_eV": -1.91, "lower_mark_eV": -5.4, "upper_mark_eV": -0.4}}, "shares_within_0.3_eV_of_the_valence_band_top_percent": {"S 3p": 95, "Cd 4d": 3, "the rest": 2}, "shares_within_0.3_eV_of_the_conduction_band_bottom_percent": {"S 3p": 45, "P 3p": 3, "Cd 4d": 1, "the rest": 51}, "shares_of_the_highest_filled_state_percent": {"S 3p": 94, "Cd 4d": 4, "the rest": 2}, "shares_of_the_lowest_empty_state_percent": {"S 3p": 46, "Cd 4d": 1, "the rest": 53}}, "structure": {"cell": {"a": 12.332, "b": 6.985, "c": 12.388, "beta": 110.93}, "sites": [["Li", "4a", 0, 0.1831, 0], ["Cd", "4a", 0.1385, 0.4342, 0.3546], ["Cd", "4a", 0.2837, 0.0913, 0.8551], ["Cd", "4a", 0.3101, 0.3638, 0.1562], ["P", "4a", 0.0627, 0.2673, 0.5972], ["S", "4a", 0.0162, 0.0309, 0.6683], ["S", "4a", 0.1764, 0.2567, 0.9643], ["S", "4a", 0.2405, 0.2602, 0.65], ["S", "4a", 0.3142, 0.2583, 0.3493], ["S", "4a", 0.4943, 0.2665, 0.9195], ["S", "4a", 0.4979, 0.0117, 0.6402]], "relaxed_in": "r²SCAN", "starting_structure": "a calculated one from the Open Quantum Materials Database"}, "ground_state": {"method": "r²SCAN", "program": "our DFT code", "energy_above_hull_meV_per_atom": 0, "magnetic_order": "none"}, "notes_on_the_results": {"notes": ["Part of P 3p lies far down, among the s bands, which pull its lower mark down to −12.7 eV, and can pull its centre too, which comes out at −7.59 eV, so neither is given as a value.", "The rest of the states lies in shells that aren't named, such as most elements' outer s, or in no orbital, as between the atoms. At the conduction-band bottom it is so large that the named shells are a poor description. Most metals' empty p shells aren't projected on, so their neighbours' counts and shares take in part of that weight."]}, "run_times": {"this_property": ["Our DFT code, r²SCAN single point with density of states (22 atoms, 5×5×5 k-mesh, 10×10×10 k-mesh for the density of states): 1.9 min on 16 vCPUs (AMD EPYC)."]}}